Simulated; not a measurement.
{"formula": "Sr2Nb2O7", "space_group": "Cmc2_1", "property": "relaxed structure and ground state", "method": {"name": "RPBE", "program": "dft", "in_general": "The crystal is relaxed with density functional theory in a plane-wave PAW code, using RPBE, a GGA functional, with spin. DFT starts from a learned potential's guess (PET-MAD or PET-OMat) where that lies near the starting structure, and from the starting structure too where the guess goes far. A few collinear magnetic orders are tried wherever a moment survives, and the relaxation keeps the starting symmetry unless such an order lowers it. All this is at 0 K, for perfectly ordered crystals, without zero-point energy, spin–orbit coupling, a Hubbard U or long-range dispersion forces."}, "values": {"volume_Å3_per_atom": 14.81, "density_g_per_cm3": 4.82, "formation_energy_eV_per_atom": -2.773, "band_gap_eV": 2.92, "least_direct_gap_eV": 3.25, "magnetic_order": "none"}, "structure": {"cell": {"a": 3.977, "b": 27.616, "c": 5.935}, "sites": [["Sr", "4a", 0, 0.0496, 0], ["Sr", "4a", 0, 0.2082, 0.425], ["Nb", "4a", 0, 0.3388, 0.4624], ["Nb", "4a", 0, 0.4396, 1.0076], ["O", "4a", 0, 0.0498, 0.5514], ["O", "4a", 0, 0.1507, 0.007], ["O", "4a", 0, 0.2862, 0.6697], ["O", "4a", 0, 0.3026, 0.2045], ["O", "4a", 0, 0.3883, 0.8164], ["O", "4a", 0, 0.4076, 0.3184], ["O", "4a", 0, 0.4901, 0.7816]], "relaxed_in": "RPBE", "starting_structure": "a measured one from the Crystallography Open Database", "before_relaxation": {"space_group": "Cmc2_1", "cell": {"a": 3.933, "b": 26.726, "c": 5.683}, "sites": [["Sr", "4a", 0, 0.0516, 0], ["Sr", "4a", 0, 0.2059, 0.437], ["Nb", "4a", 0, 0.3381, 0.4685], ["Nb", "4a", 0, 0.4423, 0.9971], ["O", "4a", 0, 0.05, 0.5283], ["O", "4a", 0, 0.15, 0.0103], ["O", "4a", 0, 0.287, 0.6873], ["O", "4a", 0, 0.299, 0.2033], ["O", "4a", 0, 0.387, 0.8023], ["O", "4a", 0, 0.408, 0.2983], ["O", "4a", 0, 0.493, 0.7493]]}}, "measured": ["Measured at an unlisted temperature: a = 3.933 Å, b = 26.726 Å and c = 5.683 Å (Ishizawa et al., Acta Crystallographica B 31, 1912, 1975; COD 2106522). The relaxed volume is 9.1% larger. In the measured cell, the relaxed fractional coordinates put every atom within 0.17 Å of its measured place."], "notes_on_the_results": {"notes": ["Relaxed Sr₂Nb₂O₇: space group Cmc2_1, 22 atoms in the primitive cell, 14.81 Å³ per atom, 4.82 g/cm³", "Neighbours: Sr1 has 12 O at 2.55 to 3.27 Å [SrO₁₂ cuboctahedron]. Sr2 has 9 O (7 at 2.50 to 2.95 and 2 at 3.39 Å) [1 more O at 3.80 Å]. Nb1 and Nb2 have 6 O (5 at 1.82 to 2.08 and 1 at 2.51 to 2.53 Å) [NbO₆ octahedron, uneven bonds, angles 76 to 103°]. O1 has 2 Nb at 2.03 Å (158° apart) and 3 Sr (1 at 2.66, 1 at 2.76 and 1 at 3.27 Å). O2 has 2 Nb at 2.03 Å (158° apart) and 2 Sr at 2.79 and 2.95 Å. O3 has 1 Nb at 1.90 Å and 3 Sr (2 at 2.50 and 1 at 2.60 Å). O4 has 1 Nb at 1.83 Å and 3 Sr (2 at 2.61 and 1 at 2.92 Å). O5 has 2 Nb at 1.82 and 2.51 Å (162° apart) and 4 Sr (2 at 3.23 and 2 at 3.39 Å). O6 has 2 Nb at 2.05 and 2.08 Å (140° apart) and 2 Sr at 2.55 Å. O7 has 2 Nb at 1.94 and 2.53 Å (176° apart) and 4 Sr (2 at 2.82 and 2 at 2.89 Å). The shortest Sr–Nb distance is 3.55 Å, Nb–Nb 3.88 Å and Sr–Sr 3.98 Å.", "Formation energy: −2.773 eV per atom, from fcc Sr (space group Fm-3m, ferromagnetic in RPBE, unlike the real metal), bcc Nb (space group Im-3m) and O₂ molecules.", "Magnetism: no moments survive from a start with parallel spins.", "Band gap (RPBE): 2.92 eV, indirect, from the zone-boundary point k = (0.5, 0.5, 0) to Γ. The least direct gap is 3.25 eV, at Γ. Here k is in the reciprocal axes of the conventional cell."]}, "run_times": {"this_calculation": ["RPBE single point, 2 runs (22 atoms): 19 s (40 k-points, spin-polarised) and 65 s (160 k-points) on 4 vCPUs (AMD EPYC).", "RPBE relaxation (22 atoms, 40 k-points, 9 steps): 26 s on 4 vCPUs (AMD EPYC).", "RPBE single point with band energies (22 atoms, 40 k-points, bands at 63 k-points): 17 s on 16 vCPUs (Intel Xeon).", "RPBE single point with band energies (22 atoms, 40 k-points, bands at 14 k-points): 19 s on 4 vCPUs (AMD EPYC).", "Together these used 13 vCPU-minutes."]}}